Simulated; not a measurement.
{"formula": "AuNb(PO4)2", "space_group": "C2/m", "property": "phonon spectrum", "method": {"name": "harmonic phonons by finite displacements in r²SCAN", "program": "Our DFT code for the forces and phonopy 4.13 for the interpolation, with our own scripts for the force constants and sums", "known_error": "In our tests of r²SCAN, 11 of 136 crystals with a measured structure had an imaginary mode, and in 7 crystals whose lowest mode was at 20i to 73i cm⁻¹, VASP's lay within 9 cm⁻¹ of it."}, "notes": ["The force constants are from frozen waves at 10 distinct wavevectors, on a superlattice that is at least 10 Å across.", "The LO–TO splitting is from Born charges and ε∞ found by perturbation theory in our DFT code with r²SCAN.", "The optical frequencies at Γ are without the shift of the longitudinal modes.", "The zone's boundary is listed only where a wave doubles the cell.", "The dispersion's lines are in the reciprocal axes of the conventional cell, and run from Γ up to the wave that doubles the primitive cell. A point with * is interpolated, which is least sure for the lowest branches, and can make a real mode imaginary. At ζ = 0 the longitudinal modes have their shift for that direction.", "A negative frequency is an imaginary one.", "Wavevectors q are in the reciprocal axes of the conventional cell.", "The values leave out spin–orbit coupling.", "The remaining notes are on the crystal's structure and ground state.", "In our tests on compounds of Rh, Ir, Pd, Pt or Au with oxygen or a halogen, the gap in r²SCAN was typically 30 to 50% narrower than HSE06's, which may itself be too wide.", "With spin–orbit coupling a gap in r²SCAN is usually too narrow, so it needn't be nearer the real one than the gap without."], "caution": "Some of these results are doubtful; see the notes after them.", "structure": {"cell": {"a": 8.915, "b": 5.263, "c": 8.488, "beta": 103.99}, "sites": [["Au", "2a", 0, 0, 0], ["Nb", "2c", 0, 0, 0.5], ["P", "4i", 0.2963, 0, 0.2965], ["O", "4i", 0.1764, 0, 0.4017], ["O", "4i", 0.2245, 0, 0.118], ["O", "8j", 0.0998, 0.2649, 0.6534]], "relaxed_in": "r²SCAN", "starting_structure": "a calculated one from the Alexandria database"}, "values": {"has_imaginary_modes": true, "most_imaginary_frequency_cm-1": -54, "most_imaginary_at": "q = (1, 0, 0)", "highest_frequency_cm-1": 1242, "optical_frequencies_at_gamma_cm-1": [-42, 70, 75, 75, 131, 144, 174, 194, 222, 242, 271, 275, 321, 368, 383, 388, 430, 446, 448, 536, 545, 571, 595, 631, 646, 908, 921, 928, 935, 1053, 1101, 1143, 1236], "highest_longitudinal_frequency_at_gamma_cm-1": 1241, "frequencies_at_zone_boundary_cm-1": {"q = (1, 0, 0)": [-54, 19, 46, 71, 95, 163, 167, 178, 183, 186, 204, 218, 263, 276, 282, 314, 353, 377, 386, 419, 434, 473, 541, 549, 570, 600, 630, 667, 919, 922, 942, 1052, 1057, 1149, 1151, 1223], "q = (0, 0, 1/2)": [-34, 19, 31, 49, 66, 79, 91, 107, 149, 160, 207, 221, 233, 269, 288, 310, 368, 392, 398, 430, 464, 465, 532, 548, 571, 595, 638, 647, 910, 921, 928, 935, 1081, 1100, 1229, 1234], "q = (1, 0, 1/2)": [-33, 54, 70, 79, 109, 147, 151, 160, 169, 203, 209, 225, 256, 276, 284, 307, 353, 382, 385, 419, 452, 453, 532, 556, 569, 600, 638, 665, 920, 922, 942, 1054, 1056, 1136, 1178, 1204], "q = (1/2, 1/2, 1/2)": [-9, 47, 53, 99, 102, 119, 131, 189, 196, 220, 224, 234, 244, 280, 288, 305, 327, 372, 409, 411, 433, 459, 526, 559, 584, 608, 640, 646, 908, 936, 939, 1055, 1059, 1138, 1187, 1200], "q = (1/2, 1/2, 0)": [11, 40, 77, 102, 106, 117, 147, 186, 198, 202, 208, 240, 256, 277, 287, 302, 338, 374, 401, 404, 448, 452, 519, 564, 586, 606, 631, 652, 908, 936, 939, 1050, 1061, 1150, 1183, 1201]}, "dispersion_cm-1": {"(ζ, 0, 0)": {"ζ = 0": [-42, 0, 0, 0, 70, 75, 76, 131, 145, 174, 194, 222, 266, 271, 275, 368, 380, 383, 388, 430, 446, 492, 537, 545, 571, 595, 631, 646, 921, 928, 935, 1029, 1074, 1101, 1209, 1236], "ζ = 1/2": [-34, 39, 62, 73, 95, 109, 128, 145, 162, 174, 219, 236, 238, 271, 279, 340, 361, 379, 393, 425, 442, 482, 531, 553, 570, 597, 635, 656, 922, 923, 939, 1041, 1065, 1114, 1199, 1222], "ζ = 1": [-54, 19, 46, 71, 95, 163, 167, 178, 183, 186, 204, 218, 263, 276, 282, 314, 353, 377, 386, 419, 434, 473, 541, 549, 570, 600, 630, 667, 919, 922, 942, 1052, 1057, 1149, 1151, 1223]}, "(0, ζ, 0)": {"ζ = 0": [-42, 0, 0, 0, 71, 75, 75, 131, 144, 175, 194, 223, 242, 275, 321, 333, 383, 388, 430, 431, 446, 448, 536, 545, 571, 596, 631, 646, 908, 928, 935, 1053, 1101, 1130, 1143, 1236], "ζ = 1/2": [3, 53, 54, 101, 125, 133, 160, 166, 171, 223, 227, 239, 241, 283, 290, 303, 334, 368, 391, 415, 439, 458, 528, 559, 591, 603, 632, 654, 915, 930, 939, 1055, 1061, 1145, 1183, 1202], "ζ = 1": [-54, 19, 46, 71, 95, 163, 167, 178, 183, 186, 204, 218, 263, 276, 282, 314, 353, 377, 386, 419, 434, 473, 541, 549, 570, 600, 630, 667, 919, 922, 942, 1052, 1057, 1149, 1151, 1223]}, "(0, 0, ζ)": {"ζ = 0": [-42, 0, 0, 0, 70, 75, 75, 131, 146, 174, 194, 222, 242, 271, 275, 322, 368, 383, 408, 430, 446, 478, 538, 545, 571, 595, 631, 652, 910, 921, 928, 935, 1080, 1101, 1227, 1236], "ζ = 1/4*": [-38, 12, 18, 52, 64, 68, 77, 127, 146, 166, 202, 222, 238, 270, 281, 316, 368, 388, 403, 430, 453, 475, 534, 547, 571, 595, 634, 650, 910, 921, 928, 935, 1081, 1101, 1228, 1235], "ζ = 1/2": [-34, 19, 31, 49, 66, 79, 91, 107, 149, 160, 207, 221, 233, 269, 288, 310, 368, 392, 398, 430, 464, 465, 532, 548, 571, 595, 638, 647, 910, 921, 928, 935, 1081, 1100, 1229, 1234]}}, "density_of_states": {"bin_width_cm-1": 100, "percent_of_modes": [12, 14, 15, 10, 9, 9, 7, 0, 0, 9, 5, 6, 3], "percent_imaginary": 0.8}, "mean_frequency_cm-1": null, "zero_point_energy_meV_per_atom": null, "vibrational_entropy_J_per_K_mol_atoms": null, "isochoric_heat_capacity_J_per_K_mol_atoms": null}, "ground_state": {"method": "r²SCAN", "program": "our DFT code", "energy_above_hull_meV_per_atom": 30, "magnetic_order": "none"}, "notes_on_the_results": {"notes": ["There are imaginary modes at 7 of the 10 wavevectors that were calculated. The lowest calculated mode is 54i cm⁻¹ at the zone-boundary point q = (1, 0, 0). It has 98% of its kinetic energy on O. O moves furthest. So the crystal would distort at 0 K, unless zero-point motion prevents it. Heat can make such a structure stable, which harmonic phonons can't show.", "The sums over the modes don't count as values, since they need every mode to be real. With every imaginary mode, which is 0.8% of all, taken as a real one of the same size, the sums over the zone give a mean frequency of 475 cm⁻¹, a zero-point energy of 88.3 meV per atom, and at 298 K an entropy of 19.5 and a heat capacity of 16.5 J/(K·mol of atoms). The lowest gap in the spectrum runs from 500 to 519 cm⁻¹."]}, "run_times": {"this_property": ["Our DFT code, r²SCAN single point, 27 runs (12 atoms, 128 k-points): 23 to 33 s each on 4 vCPUs (AMD EPYC), summing to 12 min.", "Our DFT code, r²SCAN single point, 115 runs: from 10 s (24 atoms, 64 k-points) to 81 s (48 atoms, 32 k-points) on 16 vCPUs, summing to 38 min.", "Our DFT code, r²SCAN DFPT permittivity and Born charges with their ground state (12 atoms, 72 k-points, further k-points of its own for the field's response): 23 s on 16 vCPUs (AMD EPYC).", "phonopy, phonon spectrum and thermal properties from given force constants (12 atoms): 3 s on 4 vCPUs (AMD EPYC).", "phonopy, phonon density of states from given force constants (12 atoms): 2 s on 4 vCPUs (AMD EPYC).", "phonopy, phonon dispersion from given force constants (12 atoms): 1 s on 4 vCPUs (AMD EPYC).", "Together these used 11 vCPU-hours."]}}